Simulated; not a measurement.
{"formula": "NbB", "space_group": "Cmcm", "property": "relaxed structure and ground state", "method": {"name": "BEEF-vdW", "program": "VASP 6.6.1", "in_general": "The crystal is relaxed with density functional theory in VASP, a plane-wave PAW code, using BEEF-vdW, a nonlocal van der Waals functional that was trained on molecules, solids and surfaces, with spin. DFT starts from a learned potential's guess (PET-MAD or PET-OMat) where that lies near the starting structure, and from the starting structure too where the guess goes far. A few collinear magnetic orders are tried wherever a moment survives, and the relaxation keeps the starting symmetry unless such an order lowers it. All this is at 0 K, for perfectly ordered crystals, without zero-point energy, spin–orbit coupling or a Hubbard U. VASP gives the energies, forces and stresses, and our own optimiser moves the atoms and the cell, with the stress corrected for the finite cutoff."}, "structure": {"cell": {"a": 3.306, "b": 8.758, "c": 3.171}, "sites": [["Nb", "4c", 0, 0.1453, 0.25], ["B", "4c", 0, 0.4415, 0.25]], "relaxed_in": "BEEF-vdW", "starting_structure": "a measured one from the Crystallography Open Database", "before_relaxation": {"space_group": "Cmcm", "cell": {"a": 3.298, "b": 8.724, "c": 3.166}, "sites": [["Nb", "4c", 0, 0.146, 0.25], ["B", "4c", 0, 0.444, 0.25]]}}, "values": {"volume_Å3_per_atom": 11.48, "density_g_per_cm3": 7.5, "formation_energy_eV_per_atom": -0.806, "band_gap_eV": 0.0, "magnetic_order": "none"}, "measured": ["Measured at an unlisted temperature: a = 3.298 Å, b = 8.724 Å and c = 3.166 Å (Acta Chemica Scandinavica, 1950; COD 1511254). The relaxed volume is 0.8% larger. In the measured cell, the relaxed fractional coordinates put every atom within 0.03 Å of its measured place."], "notes_on_the_results": {"notes": ["Relaxed NbB: space group Cmcm, 4 atoms in the primitive cell, 11.48 Å³ per atom, 7.50 g/cm³", "Neighbours: Nb has 7 B (4 at 2.41, 2 at 2.43 and 1 at 2.59 Å) and 10 Nb at 2.93 to 3.31 Å. B has 2 B at 1.89 Å (114° apart) and 7 Nb (4 at 2.41, 2 at 2.43 and 1 at 2.59 Å).", "Formation energy: −0.806 eV per atom, from bcc Nb (space group Im-3m) and α-rhombohedral B (space group R-3m).", "Magnetism: no moments. No lower state came from starting with parallel spins.", "Band gap (BEEF-vdW): none, so it is a metal. Its electrons could fill whole bands, but these overlap the next by at least 1.70 eV. The density of states at the Fermi level, averaged over about 0.1 eV, is 0.25 per eV per atom."]}, "run_times": {"this_calculation": ["VASP, BEEF-vdW single point, 3 runs (4 atoms, light settings): from 24 s (120 k-points, spin-polarised) to 40 s (480 k-points, spin-polarised) on 16 vCPUs, summing to 89 s.", "The learned potential PET-OMat, finite-difference Hessian to precondition DFT's relaxation, 2 runs (4 atoms): 4 to 5 s each on 4 vCPUs (AMD EPYC).", "VASP, BEEF-vdW relaxation, 2 runs (4 atoms): 58 s (400 k-points, 4 steps) and 2.7 min (2,304 k-points, 3 steps) on 16 vCPUs.", "VASP, BEEF-vdW single point with band energies (4 atoms, 864 k-points, bands at 375 k-points): 55 s on 16 vCPUs (Intel Xeon).", "Together these used 98 vCPU-minutes."]}}